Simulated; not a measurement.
{"formula": "LiAlAs2O7", "space_group": "C2", "property": "phonon spectrum", "method": {"name": "harmonic phonons by finite displacements in r²SCAN", "program": "The DFT code for the forces and phonopy 4.13 for the dynamical matrices, with our own scripts for the force constants, their interpolation and the sums", "known_error": "In our tests of r²SCAN on insulators without moments, the highest optical frequency at Γ, without any longitudinal shift, was typically 1.3% from the measured one (91 crystals) and the entropy at 298 K 1.2% (62), with nine in ten within about 6 and 4%, but one soft polar mode was 30% too low. Those tests had phonopy's usual interpolation, and not this one, which hasn't been tested against measurement. It's least sure for the softest sound waves, which it can make too stiff or too soft, and so for the displacements, above all in layers, chains or molecules."}, "notes": ["The force constants are from frozen waves at 6 distinct wavevectors, on a superlattice that is at least 9 Å across.", "The LO–TO splitting is from Born charges and ε∞ found by perturbation theory with r²SCAN.", "The optical frequencies at Γ are without the shift of the longitudinal modes.", "On a superlattice under 10 Å across the displacements may be off by 5% or more, since it has few of the long waves on which they rest.", "The sums over the modes are given whether or not the crystal survives to each temperature, and leave out anharmonicity and thermal expansion.", "An instability between the calculated wavevectors could be missed, as could a weak one to a uniform strain.", "The Debye temperature is that of a Debye spectrum with the same mean frequency, and can lie far from the usual one, which rests on the sound waves.", "Wavevectors q are in the reciprocal axes of the conventional cell. After ≡ comes the shortest equivalent one.", "The remaining notes are on the crystal's structure and ground state.", "The gap in r²SCAN is typically 20 to 30% too narrow, by our tests."], "structure": {"cell": {"a": 6.595, "b": 8.008, "c": 4.642, "beta": 104.28}, "sites": [["Li", "2a", 0, 0, 0], ["Al", "2a", 0, 0.3749, 0], ["As", "4c", 0.2142, 0.7175, 0.406], ["O", "2b", 0, 0.8115, 0.5], ["O", "4c", 0.1056, 0.1972, 0.2706], ["O", "4c", 0.1487, 0.5302, 0.2641], ["O", "4c", 0.2459, 0.3583, 0.8418]], "relaxed_in": "r²SCAN", "starting_structure": "a calculated one from the Materials Project"}, "values": {"has_imaginary_modes": false, "highest_frequency_cm-1": 1042, "optical_frequencies_at_gamma_cm-1": [80, 138, 159, 215, 217, 247, 253, 267, 292, 314, 330, 356, 362, 383, 414, 417, 439, 457, 483, 489, 518, 519, 566, 792, 836, 847, 878, 886, 955, 973], "highest_longitudinal_frequency_at_gamma_cm-1": 1042, "frequencies_at_zone_boundary_cm-1": {"q = (1/2, 1/2, 1/2)": [82, 124, 127, 144, 156, 188, 206, 224, 241, 253, 273, 283, 306, 329, 333, 360, 369, 387, 429, 463, 470, 485, 500, 515, 529, 598, 787, 843, 860, 888, 915, 960, 999], "q = (0, 0, 1/2)": [84, 119, 131, 152, 174, 185, 212, 229, 235, 256, 259, 281, 318, 322, 333, 356, 369, 400, 434, 435, 462, 473, 505, 522, 560, 584, 795, 837, 868, 868, 934, 965, 999], "q = (1/2, 1/2, 0)": [84, 94, 131, 148, 154, 170, 175, 213, 235, 261, 276, 308, 319, 333, 357, 362, 376, 399, 415, 432, 453, 479, 490, 529, 566, 610, 807, 849, 871, 882, 894, 958, 1018], "q = (1, 0, 0) ≡ (0, 1, 0)": [104, 119, 152, 156, 165, 182, 185, 227, 234, 256, 284, 305, 313, 320, 338, 355, 358, 393, 418, 443, 458, 485, 495, 504, 524, 637, 796, 847, 867, 886, 894, 950, 1036], "q = (1, 0, 1/2) ≡ (0, 1, 1/2)": [114, 124, 146, 149, 166, 172, 194, 211, 223, 242, 269, 271, 292, 299, 316, 374, 378, 399, 461, 462, 467, 483, 490, 516, 518, 603, 790, 835, 861, 892, 902, 965, 993]}, "dispersion_cm-1": {"(ζ, 0, 0)": {"ζ = 0": [0, 0, 0, 81, 138, 160, 217, 218, 253, 259, 291, 298, 314, 330, 362, 383, 392, 417, 418, 439, 463, 489, 490, 518, 566, 604, 833, 836, 877, 886, 890, 973, 986], "ζ = 1/2*": [95, 98, 112, 159, 164, 176, 189, 199, 212, 235, 275, 313, 323, 356, 365, 374, 378, 382, 415, 430, 462, 483, 501, 524, 535, 622, 810, 849, 869, 888, 892, 961, 1009], "ζ = 1": [104, 119, 152, 156, 165, 182, 185, 227, 234, 256, 284, 305, 313, 320, 338, 355, 358, 393, 418, 443, 458, 485, 495, 504, 524, 637, 796, 847, 867, 886, 894, 950, 1036]}, "(0, ζ, 0)": {"ζ = 0": [0, 0, 0, 80, 139, 159, 215, 218, 247, 261, 267, 292, 314, 336, 355, 365, 386, 414, 421, 457, 464, 483, 489, 519, 551, 611, 792, 847, 870, 878, 889, 955, 1042], "ζ = 1/2*": [65, 82, 124, 126, 148, 160, 212, 220, 241, 265, 278, 294, 318, 323, 343, 356, 379, 406, 422, 440, 452, 480, 497, 519, 540, 625, 794, 847, 869, 883, 892, 952, 1038], "ζ = 1": [104, 119, 152, 156, 165, 182, 185, 227, 234, 256, 284, 305, 313, 320, 338, 355, 358, 393, 418, 443, 458, 485, 495, 504, 524, 637, 796, 847, 867, 886, 894, 950, 1036]}, "(0, 0, ζ)": {"ζ = 0": [0, 0, 0, 96, 138, 159, 217, 223, 249, 253, 269, 297, 330, 354, 362, 374, 383, 417, 428, 439, 461, 489, 518, 518, 541, 566, 792, 836, 878, 886, 925, 973, 991], "ζ = 1/4*": [64, 77, 108, 140, 149, 158, 211, 224, 245, 255, 264, 296, 316, 335, 353, 361, 394, 401, 430, 446, 454, 478, 504, 527, 548, 578, 791, 846, 865, 877, 931, 968, 996], "ζ = 1/2": [84, 119, 131, 152, 174, 185, 212, 229, 235, 256, 259, 281, 318, 322, 333, 356, 369, 400, 434, 435, 462, 473, 505, 522, 560, 584, 795, 837, 868, 868, 934, 965, 999]}}, "density_of_states": {"bin_width_cm-1": 100, "percent_of_modes": [3, 16, 16, 17, 16, 7, 2, 2, 11, 6, 2]}, "mean_frequency_cm-1": 443, "mean_frequency_by_element_cm-1": {"Li": 327, "Al": 401, "As": 338, "O": 496}, "debye_temperature_of_the_mean_frequency_K": 850, "widest_gap_cm-1": 148, "branch_groups": [{"branches": 26, "range_cm-1": [0, 637], "kinetic_energy_percent": {"O": 57, "As": 20, "Li": 11, "Al": 11}}, {"branches": 5, "range_cm-1": [785, 934], "kinetic_energy_percent": {"O": 86, "As": 13}}, {"branches": 2, "range_cm-1": [950, 1042], "kinetic_energy_percent": {"O": 88, "As": 10}}], "zero_point_energy_meV_per_atom": 82.4, "vibrational_free_energy_meV_per_atom": {"50 K": 82, "100 K": 81, "200 K": 75, "298 K": 61, "600 K": -12, "1000 K": -163}, "vibrational_entropy_J_per_K_mol_atoms": {"50 K": 0.7, "100 K": 3.3, "200 K": 9.9, "298 K": 16.0, "600 K": 30.0, "1000 K": 41.8}, "isochoric_heat_capacity_J_per_K_mol_atoms": {"50 K": 1.9, "100 K": 6.2, "200 K": 13.1, "298 K": 17.2, "600 K": 22.2, "1000 K": 23.9}, "isochoric_specific_heat_at_298_K_J_per_g_K": 0.639, "mean_on_site_force_constant_N_per_m": {"Li": 51, "Al": 289, "As": 801, "O": 308}, "rms_displacement_along_one_axis_at_298_K_Å": {"Li": 0.154, "Al": 0.066, "As": 0.061, "O": 0.088}, "rms_displacement_along_one_axis_at_0_K_Å": {"Li": 0.098, "Al": 0.044, "As": 0.033, "O": 0.057}, "rms_displacement_by_axis_at_298_K_Å": {"Li": {"a": 0.176, "b": 0.099, "c": 0.2}, "Al": {"a": 0.071, "b": 0.064, "c": 0.065}, "As": {"a": 0.064, "b": 0.063, "c": 0.06}, "O": {"a": 0.094, "b": 0.081, "c": 0.091}}}, "ground_state": {"method": "r²SCAN", "program": "dft", "energy_above_hull_meV_per_atom": 0, "magnetic_order": "none"}, "notes_on_the_results": {"notes": ["For the interpolation, each force constant, apart from the dipoles' part, which is summed by Ewald's method, is shared among its pair's periodic images, with weights that fall as the seventh power of their distance, and the shares are then adjusted to meet Born and Huang's conditions of rotational invariance and zero stress. That leaves the modes at the superlattice's own wavevectors as they were calculated.", "The zone's boundary is listed only where a wave doubles the cell. The softest mode there has 58% of its kinetic energy on O, 28% on As and 10% on Li. O moves furthest.", "The dispersion's lines are in the reciprocal axes of the conventional cell, and run from Γ up to the wave that doubles the primitive cell. A point with * is interpolated, which is least sure for the lowest branches, and can make a real mode imaginary, or an imaginary one real. At ζ = 0 the longitudinal modes have their shift for that direction. On a superlattice under 10 Å across, a low mode with * can be off by half or more, as one was in our test of HfVGe."]}, "run_times": {"this_property": ["r²SCAN single point, 155 runs: from 11 s (11 atoms, 96 k-points) to 30 s (22 atoms, 48 k-points) on 4 vCPUs (AMD EPYC), summing to 55 min.", "r²SCAN DFPT permittivity and Born charges with their ground state (11 atoms, 80 k-points, further k-points of its own for the field's response): 8 s on 16 vCPUs (AMD EPYC).", "phonopy, phonon spectrum and thermal properties from given force constants (11 atoms): 4 s on 4 vCPUs (AMD EPYC).", "phonopy, phonon spectrum and thermal properties from given force constants (11 atoms): 28 s on 1 vCPU (Intel Xeon).", "phonopy, phonon density of states from given force constants (11 atoms): 10 s on 1 vCPU (Intel Xeon).", "phonopy, phonon dispersion from given force constants (11 atoms): 1 s on 1 vCPU (Intel Xeon).", "Together these used 3.7 vCPU-hours."]}}